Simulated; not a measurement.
{"layers_of": "RhCp", "formula": "RhC5H5", "series": "Only the coverage changes.", "abbreviations": {"Cp": "cyclopentadienyl, C5H5"}, "face": "Rh(111)", "about": "Part of a network of reactions for the thermal atomic layer deposition of Rh on itself. The slab was cut from the crystal at rev-vdW-DF2's lattice (a = 3.811 Å), and is 6.6 Å thick, with its lowest 50% of atoms held. In rev-vdW-DF2's tests of this slab with Cl, CO and an adatom, a finer k-mesh than the energies' moved an energy of adsorption by up to 0.01 eV (0.6%), a wider cell (where the site was the same) by 0.04 eV (2.1%), and more held layers by 0.06 eV (3.0%), where the percentages are of those energies' mean size. The clean slab has no moment in rev-vdW-DF2, but r²SCAN+rVV10 has a magnetic state that is 3 meV an atom lower, which isn't used.", "method": "Plane-wave PAW DFT in our DFT code. rev-vdW-DF2 made the structures and vibrations, from starts that learned potentials proposed, and r²SCAN+rVV10, optB88-vdW and RPBE are single points on those structures. optB88-vdW is close kin to rev-vdW-DF2, so their agreement shows little. RPBE has no dispersion, so it binds large fragments too weakly, to the slab and to each other. A star marks what is adsorbed. Energies are electronic, with no zero-point energy unless they say so. PET-MAD ran with D3 dispersion. The slab is Rh64, with its lowest 32 atoms held, in a cell of 1.01 nm² by 25 Å, with a dipole correction. Its k-mesh is 2×2 shifted for structures and 3×3 shifted for energies, which are extrapolated from a Gaussian smearing of 0.2 eV. Each energy had a search for lower electronic states. rev-vdW-DF2's also tested for a magnet, and the other methods have spin only where it found one. Each layer is the lowest that was found with every copy whole and touching the slab, and with no atom of the slab over about 1.8 Å from its site. It has to repeat with the cell, so an order that doesn't fit is missed. Copies may not come within bonding distance, of about 1.25 single bonds, except by metal, Si or B atoms, or as bare P. Nothing here tests a layer against breaking up, or against a compound of the film. The cell holds only a few copies, and some counts can't pack evenly in it. So where the binding jumps, and by how much, depends on the cell as well as on the ligand. ", "known_errors": ["Against 9 binding energies of H, O and small molecules on Ru, Rh and Ir, derived from measurements, the mean absolute error was 0.33 eV (29% of the mean size) in rev-vdW-DF2, 0.49 (43%) in r²SCAN+rVV10, 0.33 (29%) in optB88-vdW and 0.29 (25%) in RPBE. In rev-vdW-DF2, all of them were too strong. RPBE's error is mostly that of NH₃ and two alkanes, which it binds too weakly or not at all. In rev-vdW-DF2, 7 differences between them of over 0.2 eV (0.61 on average) were 25% off, and 100% had the right sign. So rev-vdW-DF2 missed our pass mark (0.2 eV and 25%, with differences under 50% off and 85% right in sign). Trends between faces are barely tested. No measured case had a halogen, a precursor or a large ligand, or was on Mo or a compound.", "Against the 7 densest layers seen in vacuum on Ru and Rh, the mean absolute error was 0.10 of a layer (17% of the mean size) in rev-vdW-DF2, 0.14 (23%) in r²SCAN+rVV10, 0.10 (17%) in optB88-vdW and 0.08 (14%) in RPBE. Ours end where one more molecule binds by under 30 kT, partly at assumed temperatures, and Cl's and Br's were 56% and 31% too dense in rev-vdW-DF2, though slow sticking may limit the measured ones. Against 2 measured falls of binding with coverage on Ru, the mean absolute error was 0.18 eV (41% of the mean size) in rev-vdW-DF2, 0.15 (34%) in r²SCAN+rVV10, 0.18 (40%) in optB88-vdW and 0.07 (16%) in RPBE. So rev-vdW-DF2 met our pass mark (20% in the layers, and 0.2 eV and 50% in the falls). No measured case was of a large ligand, or on Mo or a compound.", "For 42 random fragments and faces, a search twice as long from another seed differed by 0.010 eV a copy on average over 216 counts (4% of their mean change with coverage), and 0.24 at worst, where no atom of the slab had moved by over 0.8 Å. Where one had, it was 0.037 eV a copy on average over 69 counts (11% of their mean change with coverage), and 0.23 at worst.", "In 54 random cases with no spin in the narrower cells, VASP's r²SCAN+rVV10 gave the changes in a copy's mean energy with coverage within 0.011 eV of this program's on average (2.4% of their mean size), and 0.05 eV at worst."], "search": "At each count the learned potential PET-MAD began 64 to 112 relaxations, of ordered and random arrangements and of changes to the lowest. Another learned potential also ranked the lowest, with short anneals. DFT relaxed up to 4 of each count, and a lower one may exist.", "reaction": "Rh(solid) + 5 CH4(g) → Rh(Cp)* + 7.5 H2(g)", "how_to_read": "A further copy's energy is the mean for those added since the row before. Structures have z from the clean slab's highest atom, and leave out H. Distances between copies leave out H.", "clean_face_in_rev-vdW-DF2": {"sides_Å": [[10.78, 0.0], [-5.39, 9.34]], "repeats_of_its_smallest_cell": 16, "work_function_eV": 5.43, "highest_atoms_Å": "Rh -0.01 0.00 -2.17; Rh -1.35 2.34 -2.17; Rh -2.70 4.67 -2.17; Rh -4.05 7.00 -2.17; Rh 2.69 0.00 -2.17; Rh 1.34 2.34 -2.17; Rh -0.01 4.67 -2.17; Rh -1.35 7.01 -2.17; Rh 5.38 0.00 -2.17; Rh 4.04 2.34 -2.17; Rh 2.69 4.67 -2.17; Rh 1.34 7.01 -2.17; Rh 8.08 0.00 -2.17; Rh 6.73 2.34 -2.17; Rh 5.38 4.67 -2.17; Rh 4.04 7.01 -2.17; Rh -0.01 1.56 0.00; Rh -1.35 3.89 0.00; Rh -2.70 6.23 0.00; Rh -4.05 8.56 0.00; Rh 2.69 1.56 0.00; Rh 1.34 3.89 0.00; Rh -0.01 6.23 0.00; Rh -1.36 8.56 0.00; Rh 5.38 1.56 0.00; Rh 4.04 3.89 0.00; Rh 2.69 6.23 0.00; Rh 1.34 8.56 0.00; Rh 8.08 1.56 0.00; Rh 6.73 3.89 0.00; Rh 5.38 6.23 0.00; Rh 4.03 8.56 0.00"}, "layers": [{"copies": 1, "per_nm²": 1.0, "each_further_copy_eV": {"rev-vdW-DF2": 5.08, "r²SCAN+rVV10": 5.62, "optB88-vdW": 5.03, "RPBE": 6.22, "range": "1.19 eV, 22% of their mean size (0.59 eV without RPBE)", "signs": "agree"}, "in_rev-vdW-DF2": {"copies_by_their_bonds": {"Rh to 3 Rh": 1}, "bonds_to_the_slab_Å": {"Rh–Rh": "2.52 to 2.53"}, "mean_bader_charge_e": 0.26, "work_function_eV": 4.43, "largest_move_of_a_slab_atom_Å": 0.09, "structure_Å": "Rh 1.36 6.99 1.95; C 2.04 7.99 3.80; C 0.61 7.94 3.80; C 0.21 6.57 3.79; C 1.40 5.76 3.79; C 2.53 6.65 3.78"}}, {"copies": 2, "per_nm²": 2.0, "each_further_copy_eV": {"rev-vdW-DF2": 5.15, "r²SCAN+rVV10": 5.7, "optB88-vdW": 5.07, "RPBE": 6.71, "range": "1.64 eV, 29% of their mean size (0.63 eV without RPBE)", "signs": "agree"}, "mean_of_all_copies_eV": {"rev-vdW-DF2": 5.11, "r²SCAN+rVV10": 5.66, "optB88-vdW": 5.05, "RPBE": 6.46}, "in_rev-vdW-DF2": {"copies_by_their_bonds": {"Rh to 3 Rh": 2}, "bonds_to_the_slab_Å": {"Rh–Rh": "2.57 to 2.65"}, "to_the_nearest_other_copy_Å": "2.75", "contacts_of_bonding_length_between_copies": {"Rh–Rh": 1}, "mean_bader_charge_e": 0.15, "work_function_eV": 3.94, "largest_move_of_a_slab_atom_Å": 0.13, "structure_Å": "Rh 4.01 0.78 2.16; C 3.41 0.56 4.30; C 2.28 1.02 3.56; C 2.60 2.31 3.02; C 3.94 2.64 3.40; C 4.45 1.55 4.19; Rh 0.09 7.80 2.15; C 0.16 5.85 3.25; C -0.50 6.80 4.09; C 0.43 7.84 4.38; C 1.66 7.55 3.73; C 1.51 6.31 3.04"}}, {"copies": 3, "per_nm²": 3.0, "each_further_copy_eV": {"rev-vdW-DF2": 5.01, "r²SCAN+rVV10": 5.53, "optB88-vdW": 4.94, "RPBE": 6.93, "range": "1.99 eV, 36% of their mean size (0.59 eV without RPBE)", "signs": "agree"}, "mean_of_all_copies_eV": {"rev-vdW-DF2": 5.08, "r²SCAN+rVV10": 5.62, "optB88-vdW": 5.01, "RPBE": 6.62}, "in_rev-vdW-DF2": {"copies_by_their_bonds": {"Rh to 3 Rh": 3}, "bonds_to_the_slab_Å": {"Rh–Rh": "2.67 to 2.72"}, "to_the_nearest_other_copy_Å": "2.72", "contacts_of_bonding_length_between_copies": {"Rh–Rh": 3}, "mean_bader_charge_e": 0.08, "work_function_eV": 3.56, "largest_move_of_a_slab_atom_Å": 0.08, "structure_Å": "Rh 3.97 0.80 2.24; C 5.10 2.09 3.67; C 4.23 1.23 4.42; C 2.88 1.57 4.08; C 2.91 2.64 3.15; C 4.28 2.98 2.91; Rh 0.02 7.83 2.24; C 0.58 6.21 3.67; C 0.27 7.40 4.41; C 1.24 8.39 4.07; C 2.15 7.82 3.14; C 1.76 6.47 2.91; Rh 8.08 7.74 2.24; C 6.41 8.06 3.68; C 7.59 7.73 4.42; C 7.97 6.40 4.08; C 7.02 5.89 3.14; C 6.05 6.91 2.91"}}, {"copies": 4, "per_nm²": 4.0, "each_further_copy_eV": {"rev-vdW-DF2": 5.54, "r²SCAN+rVV10": 6.02, "optB88-vdW": 5.39, "RPBE": 7.55, "range": "2.16 eV, 35% of their mean size (0.63 eV without RPBE)", "signs": "agree"}, "mean_of_all_copies_eV": {"rev-vdW-DF2": 5.19, "r²SCAN+rVV10": 5.72, "optB88-vdW": 5.11, "RPBE": 6.85}, "in_rev-vdW-DF2": {"copies_by_their_bonds": {"Rh to 3 Rh": 4}, "bonds_to_the_slab_Å": {"Rh–Rh": "2.57 to 2.71"}, "to_the_nearest_other_copy_Å": "2.70 to 2.71", "contacts_of_bonding_length_between_copies": {"Rh–Rh": 2}, "mean_bader_charge_e": 0.06, "work_function_eV": 3.7, "largest_move_of_a_slab_atom_Å": 0.13, "structure_Å": "Rh 2.69 3.00 2.17; C 2.23 3.90 4.19; C 2.47 2.51 4.37; C 1.49 1.78 3.64; C 0.63 2.73 3.01; C 1.11 4.05 3.32; Rh 0.02 7.68 2.18; C -0.24 8.37 4.30; C -0.37 6.95 4.28; C -1.49 6.61 3.46; C -2.07 7.83 2.99; C -1.27 8.92 3.48; Rh 5.39 3.19 2.18; C 7.02 2.24 3.34; C 7.46 3.55 2.99; C 6.58 4.51 3.59; C 5.62 3.79 4.36; C 5.88 2.39 4.20; Rh 2.72 7.86 2.18; C 4.03 6.71 3.54; C 4.79 7.80 3.01; C 4.18 9.02 3.44; C 3.08 8.69 4.28; C 2.98 7.26 4.33"}}], "denser_layers": "With 5 copies PET-MAD's relaxations left no such layer: a copy rose out of contact with the slab (22 starts); a copy broke up (9 starts); two copies came within bonding distance (1 start). DFT didn't try that count. So the last row is where the search ended, and a real layer may saturate before or after it.", "whether_the_methods_agree_on_further_copies": {"margin_eV": 0.05, "on_each_member's_sign": {"agree": 4, "disagree": 0}, "on_each_pair's_order": {"agree": 3, "disagree": 2, "too_close_to_tell": 1}}, "run_times": ["a search for a fragment's layers with the learned potential PET-MAD (130 atoms): 1,738 s on 16 vCPUs (AMD EPYC).", "anneals by molecular dynamics, and relaxations with a learned potential, and not DFT, 4 runs (75 to 108 atoms): 60 to 87 s each on one shared H100.", "relaxations with a learned potential, and not DFT, 4 runs (75 to 108 atoms): 1 to 2 s each on one shared H100.", "rev-vdW-DF2 relaxation of a slab in our DFT code, 18 runs (64 to 108 atoms): 27 to 536 s each on 16 vCPUs (AMD EPYC).", "rev-vdW-DF2 single point on a slab in our DFT code, with a search for lower electronic states, 6 runs (64 to 108 atoms): 18 to 519 s each on 16 vCPUs (AMD EPYC, Intel Xeon).", "r²SCAN+rVV10 single point on a slab in our DFT code, with a search for lower electronic states, 5 runs (64 to 108 atoms): 101 to 205 s each on 16 vCPUs (AMD EPYC).", "optB88-vdW single point on a slab in our DFT code, with a search for lower electronic states, 5 runs (64 to 108 atoms): 40 to 81 s each on 16 vCPUs (AMD EPYC).", "RPBE single point on a slab in our DFT code, with a search for lower electronic states, 5 runs (64 to 108 atoms): 29 to 78 s each on 16 vCPUs (AMD EPYC)."]}